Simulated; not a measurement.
{"formula": "C13H14N2O5S", "space_group": "P-1", "property": "relaxed structure and formation energy", "method": {"name": "r²SCAN+rVV10", "program": "dft", "known_error": "On molecular and organic crystals with hydrogen in our tests, none with a Hubbard U, it put 14 formation energies 0.1 eV per atom below their measured enthalpies, and made volumes 5% too small, on average. Its competing phases and elements may have used any of our builds. Put on one zero, their energies agreed within 0.13 meV per atom in nine of ten, but about one magnetic run in fifty ended in another state."}, "notes": ["The hull is built from a list of measured and predicted phases of these elements, in the same method. Most of those were relaxed by a learned potential and then loosely by DFT, which in a few left the potential's cell as it was.", "The formation energy leaves out zero-point energy, which matters with so much hydrogen, and in our tests those of compounds rich in N–H bonds lay 0.06 to 0.19 eV per atom below their measured enthalpies.", "The cohesive energy is relative to free atoms, and not to free molecules.", "An organic compound can lie far above the hull and still keep, since its bonds change only over high barriers.", "The groups are judged by their atoms' distances, and leave out bonds to metals.", "A label such as C1 counts that element's sites, in the structure's order.", "The formation energy is relative to graphite, H₂ molecules, O₂ molecules, N₂ molecules and orthorhombic S₈.", "Our list of phases has no other structure of this formula, so none was compared.", "In a crystal of molecules, the gap in r²SCAN+rVV10 was typically 35 to 45% narrower than by G₀W₀ in our tests."], "values": {"formation_energy_eV_per_atom": -0.332, "energy_above_hull_meV_per_atom": 199, "cohesive_energy_eV_per_atom": 4.9, "band_gap_eV": 2.67, "gap_is_direct": false, "least_direct_gap_eV": 2.68, "density_g_per_cm3": 1.53, "volume_Å3_per_atom": 9.64, "magnetic_order": "none", "covalent_groups_of_non_metals_per_formula_unit": {"C13H12N2O4S": 1, "H2O": 1}, "dimensions_of_bonding": 0, "is_polar": false, "nearest_neighbours_Å": {"H–O": 0.98, "H–N": 1.03, "C–H": 1.08, "C–O": 1.22, "C–N": 1.34, "C–C": 1.36, "C–S": 1.68}, "neighbours": {"C1": "3 H at 1.09 Å and 1 N at 1.46 Å", "C2, C3, C5 and C9": "1 H at 1.08 Å and 2 C at 1.36 to 1.41 Å (C–C–C 118 to 121°)", "C4": "3 C at 1.41 Å", "C6 and C7": "1 O at 1.33 to 1.36 Å and 2 C at 1.38 to 1.41 Å", "C8": "2 C at 1.36 and 1.44 Å and 1 N at 1.43 Å", "C10": "2 O at 1.22 and 1.37 Å and 1 C at 1.44 Å", "C11": "1 O at 1.23 Å, 1 N at 1.37 Å and 1 C at 1.50 Å", "C12": "3 H at 1.09 Å and 1 C at 1.50 Å", "C13": "2 N at 1.34 and 1.39 Å (118° apart) and 1 S at 1.68 Å", "H1, H2, H3, H4, H5, H6, H8, H10, H11 and H13": "1 C at 1.08 to 1.09 Å", "H7 and H9": "1 O at 0.98 to 1.01 Å, facing 1 O at 1.57 to 1.75 Å (O–H···O 169 to 176°)", "H12": "1 O at 0.98 Å, facing 1 S at 2.18 Å (O–H···S 167°)", "H14": "1 N at 1.03 Å, facing 1 O at 1.78 Å (N–H···O 173°)", "O1 and O4": "1 C at 1.22 to 1.23 Å", "O2": "1 H at 1.01 Å and 1 C at 1.33 Å", "O3": "2 C at 1.36 and 1.37 Å (123° apart)", "O5": "2 H at 0.98 Å (108° apart)", "N1": "3 C (1 at 1.34, 1 at 1.43 and 1 at 1.46 Å)", "N2": "1 H at 1.03 Å and 2 C at 1.37 and 1.39 Å (C–N–C 126°)", "S": "1 C at 1.68 Å"}, "lowest_mixture_of_other_formulas": [{"formula": "C", "share_of_atoms": 0.352}, {"formula": "(NH4)2CO3·H2O", "space_group": "Pnma", "share_of_atoms": 0.324, "formation_energy_eV_per_atom": -0.855, "structure_is_from": "OQMD"}, {"formula": "H2O", "space_group": "R-3", "share_of_atoms": 0.2, "formation_energy_eV_per_atom": -1.067, "structure_is_from": "the Materials Project"}, {"formula": "(NH4)2S5", "space_group": "P2_1/c", "share_of_atoms": 0.071, "formation_energy_eV_per_atom": -0.3, "structure_is_from": "the Materials Project"}, {"formula": "(NH4)2S", "space_group": "Fm-3m", "share_of_atoms": 0.052, "formation_energy_eV_per_atom": -0.377, "structure_is_from": "OQMD"}], "energy_above_that_mixture_meV_per_atom": 199}, "structure": {"cell": {"a": 7.291, "b": 8.841, "c": 11.132, "alpha": 92.5, "beta": 107.89, "gamma": 97.27}, "sites": [["C", "2i", 0.0641, 0.3013, 0.4451], ["C", "2i", 0.1595, 0.7792, 0.1709], ["C", "2i", 0.1714, 0.7098, 0.0614], ["C", "2i", 0.1917, 0.9399, 0.1933], ["C", "2i", 0.1965, 0.0199, 0.3071], ["C", "2i", 0.2158, 0.7994, 0.9695], ["C", "2i", 0.232, 0.0261, 0.0989], ["C", "2i", 0.238, 0.1755, 0.3231], ["C", "2i", 0.2446, 0.9591, 0.9879], ["C", "2i", 0.2604, 0.2632, 0.2213], ["C", "2i", 0.3192, 0.2973, 0.7177], ["C", "2i", 0.3529, 0.3833, 0.8432], ["C", "2i", 0.4203, 0.3046, 0.5263], ["H", "2i", 0.0258, 0.7967, 0.5355], ["H", "2i", -0.0104, 0.3406, 0.3537], ["H", "2i", 0.093, 0.3933, 0.5194], ["H", "2i", 0.1305, 0.7113, 0.2435], ["H", "2i", 0.151, 0.5862, 0.0451], ["H", "2i", 0.1718, 0.956, 0.3831], ["H", "2i", 0.2743, 0.8014, 0.8118], ["H", "2i", 0.2305, 0.4464, 0.8352], ["H", "2i", 0.2989, 1.003, 0.7014], ["H", "2i", 0.2761, 0.0295, 0.9175], ["H", "2i", 0.3544, 0.303, 0.9149], ["H", "2i", 0.3778, 0.8592, 0.6568], ["H", "2i", 0.4857, 0.466, 0.8717], ["H", "2i", 0.4646, 0.5509, 0.3118], ["O", "2i", 0.2067, 0.1764, 0.682], ["O", "2i", 0.2286, 0.7263, 0.8656], ["O", "2i", 0.2594, 0.1821, 0.1135], ["O", "2i", 0.2779, 0.4024, 0.2213], ["O", "2i", 0.3598, 0.9133, 0.7301], ["N", "2i", 0.2476, 0.2579, 0.4385], ["N", "2i", 0.4203, 0.3653, 0.6438], ["S", "2i", 0.3643, 0.7001, 0.4977]], "relaxed_in": "r²SCAN+rVV10", "before_relaxation": {"source": "a measured one from the Crystallography Open Database", "space_group": "P-1", "cell": {"a": 7.459, "b": 9.145, "c": 11.236, "alpha": 92.04, "beta": 106.96, "gamma": 94.59}, "sites": [["C", "2i", 0.0741, 0.3299, 0.4373], ["C", "2i", 0.167, 0.8117, 0.1752], ["C", "2i", 0.1719, 0.7454, 0.0659], ["C", "2i", 0.2038, 0.9651, 0.198], ["C", "2i", 0.207, 0.043, 0.3109], ["C", "2i", 0.2142, 0.8289, 0.9743], ["C", "2i", 0.244, 0.0455, 0.1043], ["C", "2i", 0.2478, 0.1895, 0.3255], ["C", "2i", 0.2507, 0.981, 0.9933], ["C", "2i", 0.2765, 0.2741, 0.2247], ["C", "2i", 0.3074, 0.315, 0.7118], ["C", "2i", 0.3387, 0.3996, 0.8335], ["C", "2i", 0.4149, 0.307, 0.5248], ["H", "2i", 0.0083, 0.7459, 0.544], ["H", "2i", 0.0152, 0.3642, 0.3567], ["H", "2i", 0.0995, 0.4101, 0.4992], ["H", "2i", 0.139, 0.7548, 0.2357], ["H", "2i", 0.147, 0.6439, 0.0521], ["H", "2i", 0.1808, 0.992, 0.3749], ["H", "2i", 0.249, 0.8147, 0.8231], ["H", "2i", 0.2532, 0.4745, 0.823], ["H", "2i", 0.268, 0.994, 0.677], ["H", "2i", 0.2789, 0.0374, 0.9328], ["H", "2i", 0.3171, 0.3343, 0.894], ["H", "2i", 0.343, 0.882, 0.658], ["H", "2i", 0.4659, 0.4444, 0.8619], ["H", "2i", 0.496, 0.562, 0.327], ["O", "2i", 0.1994, 0.2031, 0.6793], ["O", "2i", 0.2154, 0.7567, 0.8682], ["O", "2i", 0.277, 0.1967, 0.119], ["O", "2i", 0.2981, 0.4069, 0.2256], ["O", "2i", 0.3166, 0.9266, 0.7111], ["N", "2i", 0.2511, 0.271, 0.4372], ["N", "2i", 0.4069, 0.3729, 0.6371], ["S", "2i", 0.376, 0.715, 0.4947]]}}, "measured": ["Measured at an unlisted temperature: a = 7.459 Å, b = 9.145 Å, c = 11.236 Å, α = 92.04°, β = 106.96° and γ = 94.59° (Chem.Commun., 2011; COD 7106320). The relaxed volume is 7.5% smaller. In the measured cell, the relaxed fractional coordinates put the farthest atom 0.54 Å from its measured place."], "notes_on_the_results": {"notes": ["DFT reaches this structure both by itself and after a learned potential has taken the relaxation's first steps. No distortion of lower symmetry was looked for, except any that an order of spins or orbitals brings, so the crystal may be unstable against one.", "Its volume ends 7% smaller than in the measured structure from which it began. The calculation leaves out thermal and zero-point expansion.", "The strongest bonds, judged by their lengths, form separate C₁₃H₁₂O₄N₂S and H₂O groups, and the shortest contact between those is H–O at 1.57 Å. Between atoms other than H it is O–O at 2.57 Å.", "No moments survive from a start with parallel spins.", "The band gap is indirect, from the zone-boundary point k = (−0.5, 0.5, 0.5) to the zone-boundary point k = (0.5, 0, −0.5). The least direct gap lies at the zone-boundary point k = (0.5, 0, −0.5). Here k is in the reciprocal axes of the conventional cell."]}, "run_times": {"relaxation_and_ground_state": ["The learned potential PET-MAD, first guess at the structure, which DFT may not use (70 atoms): 65 s on 4 vCPUs (AMD EPYC).", "r²SCAN+rVV10 single point, 2 runs (70 atoms, 12 k-points, spin-polarised): 14 s each on 16 vCPUs (AMD EPYC).", "r²SCAN+rVV10 relaxation, 5 runs (70 atoms): from 13 s (18 k-points, 2 steps) to 29 s (12 k-points, 16 steps) on 16 vCPUs (AMD EPYC), summing to 1.8 min.", "r²SCAN+rVV10 single point with band energies, 3 runs (70 atoms, 18 k-points): from 8 s (bands at 15 k-points) to 28 s (bands at 96 k-points) on 16 vCPUs (AMD EPYC), summing to 50 s.", "Together these used 54 vCPU-minutes."]}}